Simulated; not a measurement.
{"formula": "NiTeO4", "space_group": "Imma", "property": "electric field gradients and quadrupole couplings", "method": {"name": "r²SCAN+U+rVV10 (U = 2.4 eV on Ni)", "program": "our DFT code", "known_error": "In our tests on 74 crystals, none a known magnet or with a U, 83 quadrupole couplings lay typically 10% from the measured ones, but small ones can be far off, and in four salts with nearly degenerate d orbitals Fe's Mössbauer splittings were mostly 1.6 to 3 times too large."}, "notes": ["The gradients are for atoms at rest. Vzz is the tensor's principal value of largest size. A coupling is the size of eQVzz/h, for the isotope's tabulated quadrupole moment Q (Stone, IAEA, INDC(NDS)-0833, 2021). A site's number counts its element's sites in the structure's order.", "Spin–orbit coupling is left out, which can move the gradients at and beside Te. In our tests it moved some heavy elements' by next to nothing, and Bi's in Bi₂Se₃ by over half.", "The gradient at Ni is less sure than the known error says. In our repeats of gradients over 0.3 × 10²¹ V/m² that passed our other checks, our DFT code's and VASP's sizes differed by over a quarter at 17 of 48 sites of Ni and 12 of 44 of Ir, against 4% of all others.", "The gradients are those of the magnetic state, whose order, uneven filling of the orbitals or slight distortion can give a site a gradient or an asymmetry that the structure's symmetry forbids. Where it makes a site's atoms differ, the largest is given. An NQR line leaves out the hyperfine field of that order, which would split it.", "The remaining notes are on the crystal's structure and ground state.", "In our tests on oxides of divalent Mn or Ni, the gap in r²SCAN with a U was mostly too narrow, by up to 1.8 eV.", "r²SCAN+U+rVV10 can choose the wrong magnetic order, or give one to a crystal that really has none."], "caution": "Some of these results are doubtful; see the notes after them.", "structure": {"cell": {"a": 3.039, "b": 6.268, "c": 16.761}, "sites": [["Ni", "4e", 0, 0.25, 0.0918], ["Te", "4e", 0, 0.25, 0.6075], ["O", "4e", 0, 0.25, 0.8195], ["O", "4e", 0, 0.25, 0.9713], ["O", "8h", 0, 0.0494, 0.3945]], "relaxed_in": "r²SCAN+U+rVV10 (U = 2.4 eV on Ni)", "starting_structure": "a calculated one from the Open Quantum Materials Database"}, "values": {"sites": {"Ni": {"Vzz_1e21_V_per_m2": 8.64, "asymmetry": 0.15, "isotope": "61Ni", "quadrupole_coupling_size_MHz": 33.8, "highest_NQR_line_MHz": 17.0}, "Te": {"Vzz_1e21_V_per_m2": -18.1, "asymmetry": 0.72}, "O1": {"Vzz_1e21_V_per_m2": -13.5, "asymmetry": 0.97, "Vzz_axis": "along b", "isotope": "17O", "quadrupole_coupling_size_MHz": 8.38, "highest_NQR_line_MHz": 2.23}, "O2": {"Vzz_1e21_V_per_m2": -14.0, "asymmetry": 0.57, "Vzz_axis": "along b", "isotope": "17O", "quadrupole_coupling_size_MHz": 8.68, "highest_NQR_line_MHz": 2.46}, "O3": {"Vzz_1e21_V_per_m2": 13.5, "asymmetry": 0.49, "Vzz_axis": "along b (towards a neighbouring Te)", "isotope": "17O", "quadrupole_coupling_size_MHz": 8.34, "highest_NQR_line_MHz": 2.4}}}, "ground_state": {"method": "r²SCAN+U+rVV10", "program": "our DFT code", "energy_above_hull_meV_per_atom": 119, "magnetic_order": "antiferromagnetic"}, "notes_on_the_results": {"notes": ["By Löwdin's projections, O1's p orbital along the axis of Vzz holds 1.89 electrons, and the two across it 1.55 each on average; O2's p orbital along the axis of Vzz holds 1.91 electrons, and the two across it 1.58 each on average; O3's p orbital along the axis of Vzz holds 1.48 electrons, and the two across it 1.84 each on average. These counts move charge from anions to cations, so they compare only between sites with like neighbours, and to about 0.03 electron. In our tests such counts followed large changes of a gradient, but not always those of about 10%.", "Where the asymmetry is near 1, Vzz's sign and axis say little.", "The remaining notes are on the crystal's structure and ground state.", "The crystal lies 119 meV per atom above another structure of this formula, one from the Materials Project in space group P2_1/c."]}, "run_times": {"this_property": ["Our DFT code, r²SCAN+U+rVV10 single point with electric field gradients (24 atoms, 120 k-points, spin-polarised): 37 s on 16 vCPUs (Intel Xeon).", "Our DFT code, r²SCAN+U+rVV10 single point (24 atoms, 120 k-points, spin-polarised): 48 s on 16 vCPUs (Intel Xeon).", "Together these used 23 vCPU-minutes."]}}